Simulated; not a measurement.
{"kind": "a ferroelectric domain wall's energy and its barrier to moving", "material": "AgI", "phase": "wurtzite (P6₃mc), whose non-polar parent has flat hexagonal layers. That phase is assumed, and needn't be the stable one, nor switch in practice", "condition": "on its own relaxed lattice", "wall": "180° wall on (11-20), the armchair inversion boundary", "method": "Plane-wave PAW DFT at 0 K, with no applied field and no zero-point energy, in our DFT code, whose builds are named with the runs below. The main method is r²SCAN+rVV10, on whose forces the structures were relaxed. The periodic cell has 60 sites and two walls, and is 35 Å long. Its first two vectors are the single domain's, and its third was free. The two domains were joined at a plane and relaxed, from 3 starts. The learned potential PET-MAD then relaxed 15 shaken or shifted copies of one wall, and found no other low form that passed our tests. In these soft halides the lower structures that such a search finds are mostly no single flat wall, as further rows reverse or cations leave their columns, though some are another form of one. So the wall was kept as the plain join relaxed, in every method. The step is a climbing elastic band of 9 images, on which one wall moves by 2.30 Å to its next like place, everywhere at once. PET-MAD relaxed 4 starting paths, and DFT 2 of them, with steps that the potential proposed. All that was done again in r²SCAN and PBEsol, each from its own relaxed crystal. The values in LDA and HSE06 are single points on the main method's structures, stretched to each one's own lattice, which tend to agree better than separate relaxations would. Our DFT code's energies are on a 3×3×1 k-mesh through Γ, where the relaxations had it shifted, at a cutoff of 420 eV (330 in HSE06). Its search for lower electronic states was on for each of those points, which were closed shells, without spin. A real wall moves far more easily, by small nuclei and with the help of heat.", "numerical_checks": "In a few early wurtzites and PbTiO₃, VASP's wall energies and barriers on the same structures lay within 3% of these. In 19 walls a search three times as wide changed no energy by over 0.1%, and lowered no barrier by over 3.4 mJ/m² (7%). In short cells of 17 wurtzites and PbTiO₃ the RPA's wall energies lay 3 to 14% over r²SCAN's, and its barriers within 9%. In AgI, CuI and CuBr its energies were 25 to 290% higher, and its barriers up to 41%. In nine fluorites its energies lay within 3%, but for the Pbca wall's, which were about 10 mJ/m² (35 to 71%) lower, and its barriers were up to 54% higher. In longer cells GaN's values moved by under 1%, and the energy and barrier of PbTiO₃'s 90° wall by 1.5 and 11%.", "series": ["Domain walls in AgI, on its own relaxed lattice, changing the wall", "The 180° wall on (11-20), the armchair inversion boundary, in bulk AgI that is strained across its polar axis, changing the biaxial strain", "The 180° wall on (11-20), the armchair inversion boundary, in crystals of the wurtzite family on their own lattices, changing the crystal"], "lab_check": "No measured barrier or binding energy was found, nor any directly measured wall energy, so those are unchecked. The main method met five of six marks on walls' structure and gap, which were set beforehand. At GaN's (10-10) wall one domain's Ga layers lie 7.5 pm along c from the other's N layers, against a measured 8 ± 1 (7% less), and the wall expands by 4.7 pm, against 0 ± 4, which is the miss (1.7% of the planes' spacing; Labat et al., doi:10.1021/acsnano.5b03857). That plane is lower than (11-20), as is seen. The gap there is unchanged within 0.4%, where luminescence suggests a fall of 0.55% (arXiv:1607.04036). That met its mark only barely, so small changes of a gap shouldn't be trusted. In GaN with 31% Sc, the steps between facing columns are 2% larger for the metals, and 15% smaller for N, than those imaged in a film that its authors modelled at that share (arXiv:2312.08645).", "doubts": ["Some of these results are doubtful; see the notes after them."], "wall_energy_mJ_per_m2": {"r²SCAN+rVV10": 13.4, "r²SCAN": 26.4, "PBEsol": 28.1, "LDA": 22.6, "HSE06": 65.8}, "lower_structures_that_aren't_counted": "The search, or a dip in a band, lowered the cell by 18 mJ/m² in r²SCAN+rVV10, so the plain join is only metastable there.", "barrier_to_one_step_mJ_per_m2": {"r²SCAN+rVV10": 37.5, "r²SCAN": 33.4, "PBEsol": 45.1, "LDA": 57.8, "HSE06": 27.9}, "agreement": "The methods agree on the sign of the wall's energy, and span 80% of the largest value. The methods agree on the sign of the barrier, and span 52% of the largest value.", "frame": "The wall lies in the xy plane, with the domain A above it and B below, and a step moves it upwards, so that B grows. From the non-polar parent, A's cations are shifted against its anions towards +x, and B's towards −x, and at a 90° wall both towards +z as well. A row is a line of atoms along x.", "in_r²SCAN+rVV10": {"single_domain": {"lattice_Å": {"a": 4.603, "c": 7.538}, "change_of_polarisation_as_the_wall_passes_by_Berry_phases_µC_per_cm2": 43.6}, "expansion_across_the_wall_pm": -14, "offset_of_A's_cation_lattice_from_B's_along_x_and_y_pm": [226, 0], "rows_across_the_wall": {"columns": "element, height above the wall (Å), shift along x (Å) from the middle of its three anions in the basal plane and the two along c", "rows": ["Ag -8.1 -0.945", "Ag -8.1 -0.945", "Ag -5.8 -0.958", "Ag -5.8 -0.958", "Ag -3.4 -0.921", "Ag -3.4 -0.921", "Ag -1.1 -1.060", "Ag -1.1 -1.060", "Ag 1.2 1.060", "Ag 1.2 1.060", "Ag 3.5 0.922", "Ag 3.5 0.922", "Ag 5.8 0.956", "Ag 5.8 0.956", "Ag 8.1 0.947", "Ag 8.1 0.948"]}, "bonds_and_charges": {"about": "An ion's neighbours are the counter-ions within 1.27 times the mean of its three shortest bonds.", "in_a_domain": {"Ag": {"ions_by_number_of_neighbours": {"4": 2}, "shortest_mean_longest_bond_Å": [2.82, 2.821, 2.825], "least_and_most_Bader_charge": [0.33, 0.33]}, "I": {"least_and_most_Bader_charge": [-0.34, -0.33]}}, "within_2.9_Å_of_the_wall": {"Ag": {"ions_by_number_of_neighbours": {"4": 4}, "shortest_mean_longest_bond_Å": [2.817, 2.845, 2.897], "least_and_most_Bader_charge": [0.33, 0.33]}, "I": {"least_and_most_Bader_charge": [-0.33, -0.33]}}, "the_same_at_the_top_of_the_step": {"Ag": {"ions_by_number_of_neighbours": {"3": 1, "4": 3}, "shortest_mean_longest_bond_Å": [2.748, 2.827, 2.923], "least_and_most_Bader_charge": [0.33, 0.34]}, "I": {"least_and_most_Bader_charge": [-0.38, -0.31]}}}, "step": {"wall's_area_in_the_cell_Å2": 60.1, "images'_energies_meV": [0, 14, 84, 142, 69, 5, 139, 108, 46, 9, 0], "share_of_the_step's_dipole_by_formal_charges": [0.0, 0.0, 0.07, 0.2, 0.41, 0.57, 0.84, 0.93, 0.99, 1.0, 1.0], "furthest_move": "Ag, by 2.29 Å", "order": "The cell's 2 moving rows go one after another."}}, "in_r²SCAN": {"lattice_Å": {"a": 4.651, "c": 7.596}, "change_of_polarisation_as_the_wall_passes_by_Berry_phases_µC_per_cm2": 42.5}, "in_PBEsol": {"lattice_Å": {"a": 4.561, "c": 7.453}, "change_of_polarisation_as_the_wall_passes_by_Berry_phases_µC_per_cm2": 44.3}, "band_edges": {"about": "On the k-mesh, with the potentials lined up in the middles of the domains.", "r²SCAN+rVV10": {"gap_of_a_single_domain_eV": 1.79, "gap_of_the_cell_with_walls_eV": 1.754, "shifts_of_its_valence_and_conduction_edges_eV": [-0.03, -0.06]}, "HSE06": {"gap_of_a_single_domain_eV": 2.531, "gap_of_the_cell_with_walls_eV": 2.469, "shifts_of_its_valence_and_conduction_edges_eV": [-0.01, -0.08]}}, "structure_in_r²SCAN+rVV10": {"about": "The atoms within 5.5 Å of the plane where the domains were joined, in Å.", "cell": [[7.538, 0.0, 0.0], [0.0, 7.973, 0.0], [-0.001, 3.987, 34.251]], "atoms": ["Ag -1.230 6.561 -3.373", "Ag 2.539 1.148 -3.374", "I -0.291 1.234 -3.397", "I 3.478 6.475 -3.397", "Ag -1.313 2.534 -1.097", "Ag 2.456 5.175 -1.097", "I -0.360 5.202 -1.060", "I 3.409 2.507 -1.060", "Ag 1.061 6.519 1.094", "Ag 4.830 1.190 1.094", "I 0.109 1.214 1.054", "I 3.878 6.494 1.054", "Ag 0.980 2.575 3.365", "Ag 4.749 5.134 3.365", "I 0.040 5.221 3.395", "I 3.809 2.488 3.395"]}, "notes_on_the_results": {"doubts": ["The values are those of the plain join, though the search found a lower structure in at least one functional.", "A barrier is its band's top over that join, and the images can step over a well. "]}, "run_times": ["r²SCAN+rVV10 relaxation of the unit cell in our DFT code, with starts or steps proposed by the learned potential PET-MAD, and its Berry phases (4 atoms): 77 s on 8 vCPUs (Intel Xeon).", "r²SCAN+rVV10 relaxations and elastic bands of a clean wall in our DFT code, with starts or steps proposed by the learned potential PET-MAD, 2 runs (60 atoms): 1,626 to 6,945 s each on 16 vCPUs (AMD EPYC, AMD EPYC 9755).", "r²SCAN+rVV10 single points in our DFT code, with a search for lower electronic states (60 atoms): 214 s on 16 vCPUs (AMD EPYC).", "LDA relaxation of the unit cell in our DFT code, with starts or steps proposed by the learned potential PET-MAD, and its Berry phases (4 atoms): 58 s on 8 vCPUs (Intel Xeon).", "LDA single points in our DFT code, with a search for lower electronic states (60 atoms): 58 s on 16 vCPUs (AMD EPYC).", "HSE06 relaxation of the unit cell in our DFT code, with starts or steps proposed by the learned potential PET-MAD (4 atoms): 90 s on 8 vCPUs (Intel Xeon).", "HSE06 single points in our DFT code, with a search for lower electronic states (60 atoms): 57 s on one H100.", "r²SCAN relaxation of the unit cell in our DFT code, with starts or steps proposed by the learned potential PET-MAD, and its Berry phases (4 atoms): 77 s on 8 vCPUs (Intel Xeon).", "r²SCAN relaxations and elastic bands of a clean wall in our DFT code, with starts or steps proposed by the learned potential PET-MAD (60 atoms): 1,318 s on 16 vCPUs (AMD EPYC).", "r²SCAN single points in our DFT code, with a search for lower electronic states (60 atoms): 329 s on 16 vCPUs (Intel Xeon 6975P-C).", "PBEsol relaxation of the unit cell in our DFT code, with starts or steps proposed by the learned potential PET-MAD, and its Berry phases (4 atoms): 32 s on 8 vCPUs (AMD EPYC).", "PBEsol relaxations and elastic bands of a clean wall in our DFT code, with starts or steps proposed by the learned potential PET-MAD (60 atoms): 934 s on 16 vCPUs (AMD EPYC).", "PBEsol single points in our DFT code, with a search for lower electronic states (60 atoms): 87 s on 16 vCPUs (Intel Xeon)."]}